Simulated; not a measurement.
{"formula": "Zr4FePt", "space_group": "P4/mcc", "property": "orbital make-up of the electronic states", "method": {"name": "r²SCAN, with Löwdin's projections of the states", "program": "our DFT code", "known_error": "In our tests on 61 crystals, our DFT code and VASP agreed within 0.05 eV on a centre and 1 point on a share nine times in ten, but another choice of orbitals often changes a share by 10 to 60% of itself, and typically moves a centre by 0.1 eV, or by 0.3 for an early metal's d and 0.7 for a metal's p."}, "notes": ["Our DFT code projects the states on free atoms' orbitals, made orthogonal by Löwdin's method, and our own script averages over energy, so counts and shares are approximate.", "A shell's centre is the mean energy of the middle 80% of its filled states, over all its element's atoms, and its marks are the means around their 10% and 90% points. Its count includes its share of the bonds, so a formally empty shell has one too.", "Energies are from the Fermi level, and states are counted down to −12 eV, or −17 for Zr 4d. A shell may have gaps between its marks, so its centre is a mean and needn't be a level. Weight in a distant band can pull a mark far out, and the centre too.", "Densities of states are of both spins, and are converged to about 5%, except beside narrow peaks and in dips. Those at the Fermi level are averaged over about 0.1 eV, so beside a steep edge they take in its tail.", "The rest of the states lies in shells that aren't named, such as most elements' outer s, or in no orbital, as between the atoms. Most metals' empty p shells aren't projected on, so their neighbours' counts and shares take in part of that weight.", "These states are calculated without spin–orbit coupling, which would split Pt 5d.", "The remaining notes are on the crystal's structure and ground state.", "r²SCAN puts the magnetic metals Cr, Fe and Co too low in energy beside many of their compounds, so one that has been made can seem unstable, most of all where that element is among its competing phases.", "r²SCAN can give a metal moments that are too large, or that the real one lacks, and can choose the wrong order."], "caution": "The crystal's structure or ground state is in some doubt; see the notes after the results.", "structure": {"cell": {"a": 6.579, "c": 5.475}, "sites": [["Zr", "8m", 0.1597, 0.3277, 0], ["Fe", "2a", 0, 0, 0.25], ["Pt", "2c", 0.5, 0.5, 0.25]], "relaxed_in": "r²SCAN", "starting_structure": "a calculated one from the Alexandria database"}, "values": {"filled_shells": {"Zr 4d": {"electrons_per_atom": 3.1, "centre_eV": -1.54, "lower_mark_eV": -4.2, "upper_mark_eV": -0.2}, "Fe 3d": {"electrons_per_atom": 6.8, "centre_eV": -2.35, "lower_mark_eV": -3.4, "upper_mark_eV": -0.7}, "Pt 5d": {"electrons_per_atom": 8.8, "centre_eV": -4.23, "lower_mark_eV": -5.4, "upper_mark_eV": -2.5}}, "states_at_the_fermi_level_per_eV_per_atom": 1.27, "mean_states_per_eV_per_atom_in_ranges_from_the_fermi_level": {"−1.5 to 0 eV": 1.13, "−0.3 to 0 eV": 1.26, "0 to 0.3 eV": 0.96, "0 to 1.5 eV": 1.01}, "shares_at_the_fermi_level_percent": {"Zr 4d": 68, "Fe 3d": 12, "Pt 5d": 3, "the rest": 16}, "states_at_the_fermi_level_per_eV_per_atom_of_its_element": {"Zr 4d": 1.3, "Fe 3d": 0.91, "Pt 5d": 0.25}}, "ground_state": {"method": "r²SCAN", "program": "our DFT code", "energy_above_hull_meV_per_atom": 68, "magnetic_order": "ferromagnetic", "kind_of_order_is_decided_in_this_method": false}, "notes_on_the_results": {"notes": ["Within 1.5 eV of the Fermi level the density of states, per eV and atom and averaged over about 0.1 eV, is highest (1.48) at −0.70 eV. Within 1.5 eV of the Fermi level it is lowest (0.70) at −1.10 eV.", "The remaining notes are on the crystal's structure and ground state.", "The magnetic order is undecided, since the lowest states are too close to rank with confidence."]}, "run_times": {"this_property": ["Our DFT code, r²SCAN single point with density of states (12 atoms, 252 k-points, 1,200-point k-mesh for the density of states, spin-polarised): 69 s on 16 vCPUs (AMD EPYC)."]}}